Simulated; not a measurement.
{"formula": "C10H4I2O3", "space_group": "P-1", "property": "band gap under pressure", "method": {"name": "r²SCAN+rVV10, from cells of slightly less and more volume with the shape and atoms relaxed, at 0 K", "program": "dft", "known_error": "In our tests of r²SCAN on nine mostly stiff crystals without moments, the gap's dE/d ln V was on average 1.0 eV from the measured one and its dE/dP 7 meV per GPa, though a soft crystal's error per GPa can be many times that."}, "notes": ["Its molecules, chains or layers are only weakly bound to one another, so the modulus, and any slope per GPa, is rough.", "The slopes leave out spin–orbit coupling, which can change them.", "The remaining notes are on the crystal's structure and ground state.", "In a crystal of molecules, the gap in r²SCAN+rVV10 was typically 35 to 45% narrower than by G₀W₀ in our tests."], "structure": {"cell": {"a": 7.116, "b": 8.68, "c": 9.678, "alpha": 64.24, "beta": 76.49, "gamma": 69.02}, "sites": [["C", "2i", 0.0087, 0.2919, 0.3738], ["C", "2i", 0.0175, 0.5374, 0.7315], ["C", "2i", 0.1032, 0.4966, 0.1192], ["C", "2i", 0.1575, 0.3882, 0.6941], ["C", "2i", 0.2169, 0.622, 0.4376], ["C", "2i", 0.258, 0.4416, 0.5361], ["C", "2i", 0.3091, 0.6748, 0.2869], ["C", "2i", 0.3923, 0.3121, 0.4826], ["C", "2i", 0.4417, 0.5449, 0.2344], ["C", "2i", 0.4806, 0.3643, 0.3328], ["H", "2i", 0.1116, 0.1765, 0.3512], ["H", "2i", 0.0855, 0.6396, 0.0477], ["H", "2i", 0.4218, 0.1732, 0.5612], ["H", "2i", 0.4839, 0.4158, 0.8818], ["O", "2i", 0.0852, 0.7535, 0.4847], ["O", "2i", 0.1894, 0.2309, 0.784], ["O", "2i", 0.2151, 0.3799, 0.0745], ["I", "2i", 0.2537, 0.9435, 0.1416], ["I", "2i", 0.3311, 0.8324, 0.7495]], "relaxed_in": "r²SCAN+rVV10", "starting_structure": "a measured one from the Crystallography Open Database"}, "values": {"gap_slope_with_pressure_meV_per_GPa": -206, "gap_slope_with_log_volume_eV": 2.72, "least_direct_gap_slope_with_log_volume_eV": 2.59, "hydrostatic_bulk_modulus_GPa": 13.2}, "ground_state": {"method": "r²SCAN+rVV10", "program": "dft", "energy_above_hull_meV_per_atom": 328, "band_gap_eV": 2.27, "band_gap_with_spin_orbit_eV": 2.19, "magnetic_order": "none"}, "notes_on_the_results": {"notes": ["With 2% less and more volume (steps of 0.02 in ln V), and the shape and atoms relaxed, the pressure changes by +0.29 and −0.24 GPa, which is a bulk modulus of 13.2 GPa. Each 1% of volume changes a by 0.51%, b by 0.44% and c by 0.28%, and the angles too.", "The r²SCAN+rVV10 gap changes by −56 meV when squeezed and by +53 meV when stretched, so dE/d ln V is 2.72 eV and dE/dP is −206.3 meV per GPa.", "The least direct gap changes by −53 meV when squeezed and by +51 meV when stretched, so its dE/d ln V is 2.59 eV and its dE/dP is −196.5 meV per GPa."]}, "run_times": {"this_property": ["r²SCAN+rVV10 relaxation in a fixed cell, 11 runs (38 atoms, 80 k-points): from 23 s (1 step) to 2.0 min (10 steps) on 16 vCPUs (Intel Xeon), summing to 15 min.", "r²SCAN+rVV10 single point with band energies, 3 runs (38 atoms, 24 k-points, bands at 56 k-points): 22 to 30 s each on 16 vCPUs (Intel Xeon), summing to 75 s.", "Together these used 4.2 vCPU-hours."]}}